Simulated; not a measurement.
{"formula": "Ni2RhCu", "space_group": "P4/mmm", "property": "optical response and colour of a metal", "method": {"name": "r²SCAN", "program": "dft", "known_error": "In our tests on 21 metals, its reflectance near 633 nm missed the measured one by 4 percentage points in the median, but by 19 to 28 in copper, TiN and AuAl₂, and in an earlier test by 38 in VN."}, "notes": ["The spectrum is that of independent particles, without local fields or spin–orbit coupling. The free electrons' damping isn't calculated, but taken as 0.1 eV. The transitions between bands are smeared by 0.1 eV, and their lifetimes, which would smooth peaks and dips, are left out.", "A reflectance is a flat surface's at normal incidence, and the colour is that of its mirror reflection in daylight. They and ε are means over polarisations. The film is free-standing and has that mean ε, and the sunlight is AM1.5G. The sphere is far smaller than the wavelength, and a value for a range is a mean over photon energy.", "r²SCAN puts the filled d bands of Cu too high, so any transitions from them begin too low, in a true metal by some tenths of an eV. These are the figures of the magnetic order that is given, and can change much with that order. The plasma energy and colour can be far off if the moments are false.", "The lowest plasmon is taken as the first energy at which ε₁ rises through zero with an ε₂ under 2, or under 5 if that zero is sharp.", "The remaining notes are on the crystal's structure and ground state.", "r²SCAN can give a metal moments that are too large, or that the real one lacks, and can choose the wrong order."], "caution": "The crystal's structure or ground state is in some doubt; see the notes after the results.", "values": {"unscreened_plasma_energy_of_free_electrons_eV": 6.24, "least_unscreened_plasma_energy_over_polarisations_eV": 5.83, "polarisation_of_plasmon_and_onset": "none, as they are those of the mean ε", "lowest_plasmon_eV": null, "interband_onset_eV": null, "reflectance_percent": {"450 nm": 67, "550 nm": 71, "633 nm": 73, "650 nm": 74}, "permittivity_at_633_nm": {"ε1": -19, "ε2": 23}, "interband_ε2": {"0.5 eV": 99, "0.75 eV": 79, "1 eV": 61, "1.25 eV": 45, "1.5 eV": 37, "2 eV": 22, "3 eV": 11, "5 eV": 5.1}, "plasmonic_quality_−ε1/ε2_at_633_nm": 0.8, "colour_CIELAB": {"L*": 88, "a*": 1, "b*": 4, "C*": 4}, "sunlight_absorbed_by_an_opaque_piece_percent": 26, "daylight_through_a_10_nm_film_percent": 19, "width_of_hyperbolic_range_eV": 0.0, "absorption_of_a_small_sphere_in_water_um2_per_um3": {"400 to 700 nm": 13, "700 to 1350 nm": 2.6}, "mean_interband_ε2_from_800_to_2500_nm": 62}, "structure": {"cell": {"a": 2.599, "c": 6.926}, "sites": [["Ni", "2g", 0, 0, 0.2579], ["Rh", "1c", 0.5, 0.5, 0], ["Cu", "1d", 0.5, 0.5, 0.5]], "relaxed_in": "r²SCAN", "starting_structure": "a calculated one from the Alexandria database"}, "ground_state": {"method": "r²SCAN", "program": "dft", "energy_above_hull_meV_per_atom": 41, "magnetic_order": "ferromagnetic", "kind_of_order_is_decided_in_this_method": false}, "notes_on_the_results": {"notes": ["The free electrons' plasma energy is 6.24 eV (6.4 across c and 5.8 along c). The mean ε₁ first rises through zero at 9.49 eV, but with an ε₂ of 2.3 that is too damped to count as a plasmon. With such a loss a zero counts only if its width is under a fifth of its energy, and this one's width is more than that energy. The mean ε has no plasmon up to 24 eV.", "The mean ε₂ of the transitions between bands is already over 1 at 0.3 eV, the lowest energy that is looked at, so no onset is given.", "At 633 nm, depending on the polarisation, it reflects 75% across c and 71% along c, a contrast of 4 points.", "The absorption of a small sphere of it in water has no strong, clear peak between 0.5 and 5 eV, but rises to 102 μm² per μm³ by 5 eV. The sphere's plasmon needs ε₁ near −3.5 and a small ε₂.", "The remaining notes are on the crystal's structure and ground state.", "The magnetic order is undecided, since the lowest states are too close to rank with confidence.", "The ground state leaves out spin–orbit coupling, which is strong on Rh, and can change or remove the moments, and with them the order and any gap."]}, "run_times": {"this_property": ["r²SCAN single point with independent-particle optics (4 atoms, 4,704 k-points, 1,176-point k-mesh for the optics, 70 bands, k·p interpolation between the k-points, spin-polarised): 3.5 min on 4 vCPUs (Intel Xeon)."]}}